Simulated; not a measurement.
{"formula": "Tl3La3NpS8", "space_group": "R-3m", "property": "refractive index and optical absorption", "method": {"name": "r²SCAN+rVV10 by independent particles, moved to HSE06's gap, without excitons, local fields, phonons or spin–orbit coupling", "program": "dft", "known_error": "We have no test on magnets, and in our tests on 54 other crystals with direct gaps over 1.2 eV, it missed the refractive index measured below the gap by 3% on average."}, "notes": ["Spin–orbit coupling, which is left out, splits a partly filled f shell, and may change the gap and this spectrum markedly.", "The onsets share the error of HSE06's gap. We have no test on such magnets, and in our tests on four magnetic dioxides of actinides HSE06 missed the measured gap by 0.3 eV on average.", "The remaining notes are on the crystal's structure and ground state.", "A partly filled 5f shell has several states in r²SCAN, and a calculation can end in one that is up to 0.1 eV per atom above the lowest, with another gap and another ranking of the magnetic orders.", "The ground state's moments on neptunium are the spins alone, without the orbital moments that spin–orbit coupling brings. The real moments on neptunium, and their order, may be quite different, or they may vanish.", "r²SCAN puts the filled 5f levels of neptunium too high and the empty ones too low, so the real gap may be much wider than r²SCAN's.", "With spin–orbit coupling a gap in r²SCAN+rVV10 is usually too narrow, so it needn't be nearer the real one than the gap without.", "r²SCAN+rVV10 can choose the wrong magnetic order, or give one to a crystal that really has none."], "caution": "Some of these results are doubtful; see the notes after them.", "structure": {"cell": {"a": 8.42, "c": 22.11}, "sites": [["Tl", "9d", 0.5, 0, 0.5], ["La", "9e", 0.5, 0, 0], ["Np", "3a", 0, 0, 0], ["S", "6c", 0, 0, 0.2641], ["S", "18h", 0.1568, 0.8432, 0.0662]], "relaxed_in": "r²SCAN+rVV10", "starting_structure": "a calculated one from the Alexandria database"}, "values": {"refractive_index_at_long_wavelengths": 2.4, "electronic_permittivity": 5.77, "refractive_index_at_589_nm": 2.56, "refractive_index_at_589_nm_by_polarisation": {"across c": 2.58, "along c": 2.52}, "birefringence_at_long_wavelengths": 0.044, "birefringence_at_589_nm": 0.063, "abbe_number": null, "onset_of_direct_absorption_at_1_per_μm_eV": 2.99, "onset_above_band_gap_eV": 0.96, "onset_of_direct_absorption_at_10_per_μm_eV": 3.55, "direct_absorption_at_589_nm_per_μm": 0, "efficiency_of_an_ideal_solar_cell_0.5_μm_thick_by_direct_absorption_percent": 6.6}, "ground_state": {"method": "r²SCAN+rVV10", "program": "dft", "energy_above_hull_meV_per_atom": 64, "magnetic_order": "antiferromagnetic", "kind_of_order_is_decided_in_this_method": false}, "notes_on_the_results": {"notes": ["Every transition is moved up by 0.76 eV, which makes the least direct gap 2.17 eV, as in HSE06. The band gap in HSE06 is 2.03 eV, and without phonons nothing is absorbed between the two.", "The transition across r²SCAN+rVV10's least direct gap is forbidden or nearly so: its Kane energy 2|p|²/m is under 0.01 eV. The first transition at that point whose mean Kane energy is 1 eV or more lies 2.17 eV higher.", "Direct absorption that is under 1 per μm, but can still matter in a thick piece, begins at the least direct gap of 2.17 eV.", "Some polarisation reaches 1 per μm at 2.37 eV, but from 2.46 to 2.95 eV none does, and only at 3.03 eV do they all. By axis, it is first reached at 2.98 eV across c and 3.01 eV along c. In between, the strongest absorption falls back to 0.20 per μm, at 2.54 eV.", "Up to 9 eV, the mean ε₂, smoothed by 0.1 eV, has a peak of 11 at 5.8 eV.", "The mean index rises by 0.1275 from 656 to 486 nm, for an Abbe number of 12.2, which doesn't count, since the crystal absorbs at or near those wavelengths.", "Sunlight (AM1.5G) offers 13.8 mA/cm² above the band gap of 2.03 eV, of which a film 500 nm thick on a mirror, with no reflection at its front, absorbs 4.2 by direct transitions. With only the radiative loss of a perfect absorber with that gap, a film's efficiency would be 6.6%.", "In a magnet one shift for all transitions is crude, and those within an ion's own shell, which colour many such crystals, are missing. With Tl and Np, spin–orbit coupling could lower the edge by anything from almost nothing to about 1.2 eV, and no value from this spectrum is corrected for that. If p, d or f levels of Tl and Np form a band edge, spin–orbit coupling mixes them, which can brighten a weak or forbidden transition, though not one that parity forbids, and can shrink the spread between polarisations. r²SCAN+rVV10 misplaces the f levels of La and Np, so the transitions from or to them are unreliable.", "The order of its spins splits polarisations that the given structure makes alike, so the spread of the onsets is unsure, and the birefringence may owe something to that order.", "A weaker band lies below the main absorption, and the onset at 1 per μm may be either's.", "The remaining notes are on the crystal's structure and ground state.", "The magnetic order is undecided, since the lowest states are too close to rank with confidence.", "The ground state's band edges weren't searched for again with spin–orbit coupling, so its gap with that may be too wide."]}, "run_times": {"this_property": ["HSE06 single point with band energies, 2 runs (30 atoms, 15 k-points, bands at 5 k-points, spin-polarised): 20 to 27 min each on 32 vCPUs.", "PBEsol+U single point, 2 runs (30 atoms, 3 k-points, spin-polarised): 33 to 86 s each on 4 vCPUs (Intel Xeon).", "PBEsol+U single point (30 atoms, 3 k-points, spin-polarised): 41 s on 16 vCPUs (AMD EPYC).", "PBEsol+U search for the lowest filling of the orbitals (30 atoms, 3 k-points, spin-polarised, light settings): 61 s on 4 vCPUs (Intel Xeon).", "r²SCAN+rVV10 single point with independent-particle optics, 2 runs (30 atoms, 64 k-points, spin-polarised): 92 s (1 k-point for the optics, 143 empty bands) and 31 min (254 empty bands, k·p interpolation between the k-points) on 16 vCPUs (AMD EPYC).", "Together these used 34 vCPU-hours."]}}